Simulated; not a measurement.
{"film": "amorphous In–Ga–Zn oxide (In:Ga:Zn = 1:2:1)", "defect": "one added H", "method": "Plane-wave PAW DFT in VASP 6.6.1, with the potentials In_d, Ga_d_GW, Zn, O and H, at 450 eV, in a periodic amorphous cell of about 72 metal atoms, made self-consistent at the one k-point (¼, ¼, ¼). Each run begins with a rough one in PBEsol, which in a charged cell gives a BRMIX warning, as it starts from neutral atoms. Every run is a single point at a structure that r²SCAN relaxed in our DFT code, in a cell that a learned potential had quenched. A defect's structure is a minimum from a search about one site. It needn't be the lowest there, nor its charge the stable one. The cell has one defect for about 100 O, and a uniform background cancels any charge. Its O are matched to the perfect film's by the least movement, which also names any vacant site, and a distance from the defect is from the nearest of that site and its H. r²SCAN and LAK are meta-GGAs, and HSE06 is a screened hybrid. A shift is a core electron's binding energy, as XPS sees it, less its element's mean in the perfect cell. An initial-state shift has no hole, and is that of the depth of r²SCAN's 1s level, for the metals too. A shift with the hole comes from the cost in total energy of taking an electron from one atom's O 1s, In 3d, Ga 2p or Zn 2p shell and out of the cell, while the valence electrons relax, without spin, and the atoms and the other core electrons are held. That cost less the 1s level's depth is set against its mean over eight O, or two atoms of that metal, drawn at random from the perfect cell, and the difference is added to the initial-state shift. A defect's cell is aligned with the perfect one on the levels of the half of the atoms that lie furthest from the defect. The atoms described are any hydroxyl's O, the nearest metal to any H on metal and, where electrons are trapped, the nearby metal or pair of metals whose spheres gain most s electrons in r²SCAN. Beside an H, those must also match the metals that hold the electrons in our DFT code. If that leaves no O or no metal, the most changed one is added, which is that within 4 Å whose 1s level the defect moves most, up or down. In, Ga and Zn count as bonded to O within 2.65, 2.35 and 2.5 Å, and to H within 2.45, 2.2 and 2.25, and H to O within 1.3.", "film's_making": "The film is modelled by 8 cubic, periodic and stoichiometric cells of 171 atoms, with no surface and no hydrogen of their own. A learned potential cooled each from a melt, at 10 K/ps from 1,900 to 700 K, at no pressure. r²SCAN relaxed the cells to zero pressure, though a cube keeps a shear stress of about 1 GPa, and aged them: it put a vacancy (neutral, and +2) or a proton at each O, or a hydride beside each metal atom, relaxed, undid that and relaxed again, and kept any form that was over 0.04 eV lower with no O–O or metal–metal bond. A wider search can still find lower ones. A sputtered or ALD film isn't made so, and its structure may differ.", "known_errors": "An initial-state shift can have the wrong sign beside a defect: in our first 450 or so defects, r²SCAN's hole added 0.4 to 1.0 eV at a hydroxyl, and took 0.3 to 1.0 eV from a metal with trapped electrons, 0.2 ± 0.1 from a hydride's metal and 0.1 ± 0.2 from an O beside a vacancy. Beside a charged defect that was alone, with no free carriers, the shifts would be roughly 0.2 eV higher for each positive charge and lower for each negative one, which can be 100% of them, and that isn't added. The few drawn atoms leave the zero of the shifts with a hole unsure by about 0.04 eV, or 8% of a shift of 0.5 eV. In five defects' cells, a cutoff of 600 eV or four k-points moved r²SCAN's shifts by at most 0.01 eV, or 2% of their mean size. Between gases, such shifts were within about 5% of those of PySCF with all electrons, though each metal had only two or three gases. No larger cell was tried, and no second code has repeated a film.", "lab_check": "Against hydroxyls' measured O 1s shifts in eight crystalline hydroxides and oxyhydroxides, r²SCAN's were 14% (0.16 eV) off on average, mostly too small, which passes our bar of 25%. LAK's and HSE06's were 12% off. In amorphous InGaZnO₄, ZnGa₂O₄ and ZnAl₂O₄, seven separations of O 1s from a metal's line, less the same in that metal's own oxide, were 92% (0.23 eV) off in r²SCAN, which misses that bar, though the sources themselves scatter by 0.1 to 0.3 eV. The shifts of metal–metal bonds in GaSe and InSe had the right sign and were 33% too small, but are too few for a test. No shift at a vacancy or a hydride was checked.", "series": "XPS shifts: added H atoms in amorphous In–Ga–Zn oxide (In:Ga:Zn = 1:2:1)", "cell": {"name": "cell 4, site 84", "atoms_with_no_defect": "In18 Ga36 Zn18 O99", "side_Å": 12.97, "film's_density_g/cm³": 5.66}, "charge": "−1", "hydrogen_is": "H on metal", "atoms_within_4_Å_of_the_defect_or_described_below,_by_their_numbers_in_this_cell,_xyz_in_Å": "H 171: 0.00 0.00 0.00; Ga 20: 0.75 -1.17 0.66; O 84: 0.11 -0.05 -2.48; O 112: 0.42 1.37 2.05; O 101: -0.14 2.36 -0.90; O 103: -2.37 0.62 0.80; Ga 35: -0.32 -1.80 -1.92; O 99: 0.92 -2.40 -0.71; O 149: -0.50 -1.78 2.00; In 1: -1.15 2.38 1.01; O 118: 2.25 -0.71 1.65; O 137: -2.03 -1.67 -1.28; Ga 32: -2.02 -0.59 2.08; O 169: 2.68 1.35 -0.18; Ga 34: -0.94 1.52 -2.42; Ga 48: 2.26 1.34 1.65; Zn 64: -3.15 -0.08 -0.85; Ga 43: 1.69 2.63 -1.09; Ga 53: 1.85 0.11 -3.08; O 168: -2.73 1.00 -2.44", "about_this_form": ["This form came from a search for H on metal, which usually isn't the lowest at this charge: in r²SCAN a hydroxyl beside a metal–metal bond is often lower.", "The film doesn't go back once this defect is undone, so its changes include a lasting rearrangement."], "atoms": [{"line": "O 1s of atom 99", "is": "the most changed O within 4 Å", "neighbours_(and_how_many_O_each_metal_has)": "Ga at 1.83 Å (4 O), Ga at 1.85 Å (3 O)", "from_the_defect_Å": 2.67, "in_the_perfect_film": "Ga at 1.79 Å (4 O), Ga at 1.81 Å (4 O)", "moved_from_there_Å": 0.1, "initial-state_shift_in_r²SCAN_eV": -0.68, "of_which_the_change_from_the_perfect_film_eV": -0.13, "shift_with_the_hole_eV": {"r²SCAN": -0.68, "LAK": -0.65, "HSE06": -0.72}}, {"line": "Ga 2p of atom 20", "is": "the nearest metal to an H on metal", "neighbours": "O at 1.85, 1.86 and 1.93 Å; H at 1.54 Å; nearest metal Ga at 2.86 Å", "from_the_defect_Å": 1.54, "in_the_perfect_film": "O at 1.79, 1.85, 1.87 and 1.94 Å; nearest metal Zn at 3.06 Å", "moved_from_there_Å": 1.05, "initial-state_shift_in_r²SCAN_eV": -0.46, "of_which_the_change_from_the_perfect_film_eV": -0.44, "shift_with_the_hole_eV": {"r²SCAN": -0.59, "LAK": -0.61, "HSE06": -0.64}}], "other_atoms_within_4_Å": {"columns": "the atom (and its neighbours), its distance from the defect in Å, its initial-state shift in r²SCAN, and the change in that from the perfect film, in eV", "rows": ["O 84 (Ga3) 2.48 0.32 -0.01", "O 112 (InGa2) 2.50 -0.18 -0.01", "O 101 (InGa2) 2.53 0.32 0.08", "O 103 (InGaZn) 2.58 -0.07 0.05", "Ga 35 (4 O) 2.65 -0.19 0.10", "O 149 (In2Ga2) 2.73 0.67 -0.01", "In 1 (5 O) 2.83 0.30 0.19", "O 118 (InGa2Zn) 2.88 -0.10 -0.10", "O 137 (Ga2Zn) 2.93 -0.09 0.05", "Ga 32 (4 O) 2.96 0.25 -0.08", "O 169 (Ga3) 3.01 0.39 -0.09", "Ga 34 (4 O) 3.01 0.44 0.07", "Ga 48 (5 O) 3.10 -0.13 -0.19", "Zn 64 (4 O) 3.26 -0.21 0.10", "Ga 43 (4 O) 3.31 0.15 -0.01", "Ga 53 (4 O) 3.59 0.32 0.06", "O 168 (Ga2Zn) 3.80 0.19 0.04"]}, "initial-state_shifts_in_r²SCAN_of_the_cell's_99_O": {"mean_change_from_the_perfect_film_of_the_10_within_4_Å_eV": -0.01, "greatest_eV": {"here": 0.74, "at_the_same_sites_in_the_perfect_film": 0.71}, "number_over_+0.8_eV": {"here": 0, "at_the_same_sites_in_the_perfect_film": 0}}, "rough_addition_to_the_shifts_beside_the_defect_if_it_were_alone,_with_no_background_or_free_carriers,_as_a_point_charge_in_the_film's_calculated_static_permittivity_eV": -0.21, "mean_seconds_for_one_hole_on_16_vCPUs,_with_the_last_two_starting_from_r²SCAN's_orbitals": {"the start in PBEsol": 224, "r²SCAN": 352, "LAK": 370, "HSE06": 2245}, "run_times": ["r²SCAN ground state, with core levels and field gradients, in VASP, 2 runs (171 to 172 atoms): 842 to 1,137 s each on 16 vCPUs (AMD EPYC).", "single points with a core hole in r²SCAN, then LAK, then HSE06, in VASP, 2 runs (172 atoms): 2,395 to 3,991 s each on 16 vCPUs (Intel Xeon).", "LAK ground state, with core levels and field gradients, in VASP (172 atoms): 549 s on 16 vCPUs (Intel Xeon).", "HSE06 ground state, with core levels and field gradients, in VASP (172 atoms): 2,556 s on 16 vCPUs (Intel Xeon)."]}